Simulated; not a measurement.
{"formula": "Ca4CdO5", "space_group": "C2/m", "property": "orbital make-up of the electronic states", "method": {"name": "r²SCAN, with Löwdin's projections of the states", "program": "our DFT code", "known_error": "In our tests on 61 crystals, our DFT code and VASP agreed within 0.05 eV on a centre and 1 point on a share nine times in ten, but another choice of orbitals often changes a share by 10 to 60% of itself, and typically moves a centre by 0.1 eV, or by 0.3 for an early metal's d and 0.7 for a metal's p."}, "notes": ["Our DFT code projects the states on free atoms' orbitals, made orthogonal by Löwdin's method, and our own script averages over energy, so counts and shares are approximate.", "A shell's centre is the mean energy of the middle 80% of its filled states, over all its element's atoms, and its marks are the means around their 10% and 90% points. Its count includes its share of the bonds, so a formally empty shell has one too.", "What a shell has below the lowest energy that is counted, as in the 2s bands of N, O and F, is left out, so its count can be short.", "In our tests against measurement (in arXiv:1505.05245 and arXiv:2007.11150), r²SCAN put the d states of Zn and Cd 1.6 to 3.2 eV too high.", "Energies are from the valence-band top, and states are counted down to −12 eV, or −17 for Cd 4d. A shell may have gaps between its marks, so its centre is a mean and needn't be a level. Weight in a distant band can pull a mark far out, and the centre too.", "The shares of the highest filled and the lowest empty state are means over any states that are degenerate with them. Those within 0.3 eV can differ, since a flatter band nearby can outweigh that state.", "The empty d shell of Ca is projected on for the shares, and not for the counts.", "The d shell of Ca is wide enough to take in part of the neighbours' states, so its weight in the filled states can be too high.", "The remaining notes are on the crystal's structure and ground state.", "The gap in r²SCAN is typically 20 to 30% too narrow, by our tests."], "caution": "Some of these results are doubtful; see the notes after them.", "structure": {"cell": {"a": 11.171, "b": 3.384, "c": 8.252, "beta": 119.39}, "sites": [["Ca", "4i", 0.2023, 0, 0.801], ["Ca", "4i", 0.4019, 0, 0.6042], ["Cd", "2a", 0, 0, 0], ["O", "2c", 0, 0, 0.5], ["O", "4i", 0.2015, 0, 0.3021], ["O", "4i", 0.3986, 0, 0.1002]], "relaxed_in": "r²SCAN", "starting_structure": "a calculated one from the Alexandria database"}, "values": {"filled_shells": {"Cd 4d": {"electrons_per_atom": 10.0, "centre_eV": -6.38, "lower_mark_eV": -6.5, "upper_mark_eV": -5.7}, "O 2p": {"electrons_per_atom": 5.4, "centre_eV": -1.16, "lower_mark_eV": -2.4, "upper_mark_eV": -0.3}}, "shares_within_0.3_eV_of_the_valence_band_top_percent": {"O 2p": 89, "Cd 4d": 5, "Ca 3d": 3, "the rest": 2}, "shares_within_0.3_eV_of_the_conduction_band_bottom_percent": {"O 2p": 16, "Ca 3d": 2, "the rest": 82}, "shares_of_the_highest_filled_state_percent": {"O 2p": 92, "Cd 4d": 4, "Ca 3d": 2, "the rest": 2}, "shares_of_the_lowest_empty_state_percent": {"O 2p": 13, "Ca 3d": 2, "the rest": 86}}, "ground_state": {"method": "r²SCAN", "program": "our DFT code", "energy_above_hull_meV_per_atom": 0, "magnetic_order": "none"}, "notes_on_the_results": {"notes": ["The rest of the states lies in shells that aren't named, such as most elements' outer s, or in no orbital, as between the atoms. At the conduction-band bottom it is so large that the named shells are a poor description. Most metals' empty p shells aren't projected on, so their neighbours' counts and shares take in part of that weight."]}, "run_times": {"this_property": ["Our DFT code, r²SCAN single point with density of states, 2 runs (10 atoms, 8×8×8 k-mesh, 18×18×18 k-mesh for the density of states): 82 to 97 s each on 16 vCPUs (Intel Xeon).", "Of these, the runs added for the analysis of the shells (methods run: r²SCAN) used 22 vCPU-minutes.", "Of these, the runs added for the analysis of the band edges (methods run: r²SCAN) used 26 vCPU-minutes.", "A calculation may also rest on runs that weren't added for it."]}}